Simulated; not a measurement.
{"formula": "Li2AgRuF8", "space_group": "Cmmm", "property": "Bader charges", "method": {"name": "r²SCAN, with Bader's analysis of the density", "program": "our DFT code", "known_error": "In our tests on over 100 crystals, our DFT code's and VASP's mean charges of an element differed by 0.01 e in the median, and by about 0.3 e at most, in perchlorates, where our DFT code's match a calculation with all the electrons."}, "notes": ["Sites are numbered by element in the order of the structure's list, and are given only where an element's atoms differ by 0.05 e or more.", "A Bader charge is not an oxidation state: in a salt it's usually smaller, and in an alloy it also counts how the atoms share the space.", "Our own script averages the atoms' charges, and gives any maximum of the density on a bond between two like atoms of a non-metal or metalloid to those atoms.", "The remaining notes are on the crystal's structure and ground state.", "r²SCAN can choose the wrong magnetic order, or give one to a crystal that really has none."], "caution": "The crystal's structure or ground state is in some doubt; see the notes after the results.", "values": {"mean_charges_e": {"Li": 0.93, "Ag": 1.16, "Ru": 2.31, "F": -0.67}, "charges_of_unlike_sites_e": {"F1": -0.76, "F2": -0.61, "F3": -0.65}, "mean_basin_volumes_Å3": {"Li": 3.2, "Ag": 16.2, "Ru": 10.1, "F": 14.1}}, "structure": {"cell": {"a": 6.362, "b": 6.638, "c": 6.885}, "sites": [["Li", "4k", 0, 0, 0.2119], ["Ag", "2b", 0.5, 0, 0], ["Ru", "2c", 0.5, 0, 0.5], ["F", "4i", 0, 0.1888, 0], ["F", "4j", 0, 0.2187, 0.5], ["F", "8o", 0.2973, 0, 0.2918]], "relaxed_in": "r²SCAN", "starting_structure": "a calculated one from the Alexandria database"}, "ground_state": {"method": "r²SCAN", "program": "our DFT code", "energy_above_hull_meV_per_atom": 43, "magnetic_order": "antiferromagnetic"}, "notes_on_the_results": {"notes": ["The remaining notes are on the crystal's structure and ground state.", "Without a U, the gap in r²SCAN of a compound with moments on an open d shell can be several times too narrow.", "The ground state leaves out spin–orbit coupling, which is strong on Ru, and can change or remove the moments, and with them the order and any gap."]}, "run_times": {"this_property": ["Our DFT code, r²SCAN single point with Bader charges (24 atoms, 320 k-points, spin-polarised): 92 s on 16 vCPUs (Intel Xeon)."]}}